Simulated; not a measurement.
{"formula": "Y6BiSb3As2", "space_group": "C2/m", "property": "band gap", "method": {"name": "HSE06, without phonons or spin–orbit coupling, but for the values that name the coupling", "program": "dft", "known_error": "In our tests HSE06 closed several narrow gaps, of up to 0.3 eV, and an optical one of 0.75 eV. A zero can also be false where the real crystal has a lower symmetry."}, "values": {"band_gap_eV": 0.0, "band_gap_with_spin_orbit_eV": 0.0}, "structure": {"cell": {"a": 18.724, "b": 4.284, "c": 8.622, "beta": 103.28}, "sites": [["Y", "4i", 0.1704, 0, 0.0975], ["Y", "4i", 0.1711, 0, 0.5749], ["Y", "4i", 0.4937, 0, 0.7425], ["Bi", "2a", 0, 0, 0], ["Sb", "2c", 0, 0, 0.5], ["Sb", "4i", 0.3362, 0, 0.1681], ["As", "4i", 0.3317, 0, 0.664]], "relaxed_in": "r²SCAN+rVV10", "starting_structure": "a calculated one from the Alexandria database"}, "ground_state": {"method": "r²SCAN+rVV10", "program": "dft", "energy_above_hull_meV_per_atom": 29, "band_gap_eV": 0.0, "band_gap_with_spin_orbit_eV": 0.0, "magnetic_order": "none"}, "notes_on_the_results": {"notes": ["When HSE06 is made self-consistent with spin–orbit coupling, there is still no gap."]}, "run_times": {"this_property": ["HSE06 single point with band energies (12 atoms, 64 k-points, bands at 2 k-points): 31 s on 16 vCPUs (AMD EPYC).", "r²SCAN+SOC single point with band energies (12 atoms, 96 k-points, with a search for the band edges over many further k-points): 28 s on 16 vCPUs (AMD EPYC).", "HSE06+SOC single point with band energies (12 atoms, 64 k-points, bands at 2 k-points): 5.3 min on 32 vCPUs (Intel Xeon).", "r²SCAN single point (12 atoms, 36 k-points): 16 s on 4 vCPUs (Intel Xeon).", "r²SCAN single point (12 atoms, 288 k-points): 14 s on 16 vCPUs (AMD EPYC).", "r²SCAN single point with band energies (12 atoms, 162 k-points, bands at 204 k-points): 20 s on 16 vCPUs (AMD EPYC).", "Together these used 3.3 vCPU-hours."]}}